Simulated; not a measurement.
{"formula": "S", "space_group": "P3_121", "property": "Bader charges", "method": {"name": "r²SCAN+rVV10, with Bader's analysis of the density", "program": "our DFT code", "known_error": "In our tests on over 100 crystals, our DFT code's and VASP's mean charges of an element differed by 0.01 e in the median, and by about 0.3 e at most, in perchlorates, where our DFT code's match a calculation with all the electrons."}, "notes": ["A Bader charge is not an oxidation state: in a salt it's usually smaller, and in an alloy it also counts how the atoms share the space.", "Our own script averages the atoms' charges, and gives any maximum of the density on a bond between two like atoms of a non-metal or metalloid to those atoms.", "The remaining notes are on the crystal's structure and ground state.", "Another structure of this formula, a measured one (COD 9011362) in space group Fddd, made of separate S₈ molecules, lies 42 meV per atom below the crystal.", "The gap in r²SCAN+rVV10 is typically 20 to 30% too narrow, by our tests."], "structure": {"cell": {"a": 4.414, "c": 4.401}, "sites": [["S", "3a", 0.1914, 0, "1/3"]], "relaxed_in": "r²SCAN+rVV10", "starting_structure": "a calculated one from the Alexandria database"}, "values": {"mean_charges_e": {"S": 0.0}, "mean_basin_volumes_Å3": {"S": 24.8}}, "ground_state": {"method": "r²SCAN+rVV10", "program": "our DFT code", "energy_above_hull_meV_per_atom": 42, "magnetic_order": "none"}, "run_times": {"this_property": ["Our DFT code, r²SCAN+rVV10 single point with Bader charges (3 atoms, 675 k-points): 11 s on 4 vCPUs (Intel Xeon)."]}}